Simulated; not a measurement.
{"formula": "Ba2Y3Si2O8F5", "space_group": "Pba2", "property": "dielectric response", "method": {"name": "r²SCAN perturbation theory, at 0 K", "program": "dft", "known_error": "In our tests against measurements, in r²SCAN, electronic permittivities of main-group and closed-shell compounds were typically 4% too high (65 crystals), and static ones under 20 were 4% off (85, mostly measured at room temperature)."}, "notes": ["The indices and the reflectance, at normal incidence, hold well below the gap and above the vibrations, and the polarisability is by Clausius and Mossotti's relation. A single permittivity is a mean over directions, and the single index and the reflectance follow from the mean electronic permittivity. The principal indices are listed lowest first, and the birefringence is their spread.", "Tensors have x along a and y in the plane of a and b, and a Born tensor is that of the atom at its site's listed position, with a row for each direction of the field. An element's sites are numbered in the structure's order.", "The listed frequencies are harmonic, at Γ and transverse, with each degenerate set given once. Stability away from Γ wasn't calculated.", "The static permittivity is for a cell that keeps its shape, so it leaves out any part from a piezoelectric strain.", "The remaining notes are on the crystal's structure and ground state.", "The gap in r²SCAN is typically 20 to 30% too narrow, by our tests."], "values": {"static_permittivity": 10.7, "electronic_permittivity": 2.89, "ionic_permittivity": 7.85, "refractive_index": 1.7, "principal_refractive_indices": [1.682, 1.694, 1.72], "birefringence": 0.038, "reflectance_below_the_gap": 0.067, "electronic_polarisability_Å3_per_formula_unit": 26.3, "static_permittivity_tensor": [[10.8, 0, 0], [0, 12.3, 0], [0, 0, 9.12]], "electronic_permittivity_tensor": [[2.87, 0, 0], [0, 2.96, 0], [0, 0, 2.83]], "born_charges_e": [{"site": "Ba", "mean": 2.68, "tensor": [[2.65, 0.31, 0.09], [0.31, 2.73, -0.21], [0.08, -0.16, 2.66]]}, {"site": "Y1", "mean": 3.58, "tensor": [[3.16, -0.18, 0], [-0.18, 3.77, 0], [0, 0, 3.82]]}, {"site": "Y2", "mean": 3.76, "tensor": [[4.14, -0.15, -0.03], [-0.14, 4.04, -0.06], [-0.18, -0.04, 3.11]]}, {"site": "Si", "mean": 3.03, "tensor": [[2.72, -0.18, -0.05], [-0.11, 3.08, 0.08], [0.08, -0.01, 3.28]]}, {"site": "O1", "mean": -1.93, "tensor": [[-1.48, 0.17, 0.07], [0.16, -1.71, -0.3], [0.04, -0.36, -2.59]]}, {"site": "O2", "mean": -2.0, "tensor": [[-2.4, 0.21, 0.11], [0.15, -1.87, -0.09], [0.07, -0.1, -1.74]]}, {"site": "O3", "mean": -2.02, "tensor": [[-1.68, 0.44, 0], [0.38, -2.88, -0.05], [0.03, -0.03, -1.48]]}, {"site": "O4", "mean": -2.04, "tensor": [[-2.07, -0.27, 0.04], [-0.27, -2.29, 0.04], [-0.03, 0.07, -1.75]]}, {"site": "F1", "mean": -1.28, "tensor": [[-1.5, -0.13, 0], [-0.13, -1.23, 0], [0, 0, -1.12]]}, {"site": "F2", "mean": -1.35, "tensor": [[-1.48, -0.06, -0.19], [-0.08, -1.33, 0.37], [-0.18, 0.36, -1.24]]}, {"site": "F3", "mean": -1.29, "tensor": [[-1.24, -0.11, 0.39], [-0.11, -1.04, -0.04], [0.38, -0.02, -1.58]]}], "infrared_active_frequencies_cm-1": [61, 61, 64, 80, 84, 93, 98, 106, 108, 112, 113, 117, 121, 124, 135, 137, 151, 152, 154, 165, 169, 174, 178, 183, 188, 192, 194, 195, 201, 202, 211, 214, 217, 224, 227, 235, 236, 244, 248, 255, 256, 258, 262, 272, 281, 282, 285, 294, 301, 314, 317, 327, 331, 332, 342, 351, 360, 367, 371, 374, 384, 396, 403, 404, 417, 431, 437, 490, 502, 506, 539, 539, 549, 552, 560, 579, 846, 856, 866, 874, 880, 896, 909, 909, 937, 958, 959, 964], "permittivity_that_each_adds": [0.32, 0.3, 0.77, 0.18, 0.05, 0.01, 0.01, 0.07, 0.26, 0.59, 0.09, 0.11, 0.16, 0.02, 0.0, 0.05, 0.12, 0.02, 0.02, 0.03, 0.05, 0.04, 0.0, 0.01, 0.07, 0.02, 0.01, 0.03, 0.02, 0.5, 0.1, 0.01, 0.35, 0.02, 0.6, 0.01, 0.02, 0.22, 0.0, 0.17, 0.01, 0.08, 0.21, 0.0, 0.29, 0.12, 0.0, 0.13, 0.04, 0.3, 0.07, 0.03, 0.16, 0.11, 0.14, 0.0, 0.02, 0.0, 0.0, 0.09, 0.0, 0.03, 0.01, 0.02, 0.01, 0.0, 0.0, 0.0, 0.04, 0.04, 0.0, 0.01, 0.0, 0.01, 0.05, 0.03, 0.0, 0.03, 0.01, 0.01, 0.06, 0.09, 0.0, 0.02, 0.0, 0.0, 0.05, 0.08], "other_optical_frequencies_cm-1": [67, 83, 106, 115, 129, 139, 169, 195, 202, 204, 224, 235, 247, 249, 281, 303, 329, 369, 375, 384, 411, 429, 523, 550, 579, 853, 870, 945, 1000], "highest_polar_longitudinal_frequency_cm-1": 1015}, "structure": {"cell": {"a": 8.874, "b": 12.647, "c": 5.095}, "sites": [["Ba", "4c", 0.1414, 0.2945, 0], ["Y", "2a", 0, 0, 0.0042], ["Y", "4c", 0.1781, 0.5609, 0.444], ["Si", "4c", 0.0766, 0.8429, 0.4386], ["O", "4c", 0.0825, 0.8581, 0.7536], ["O", "4c", 0.0885, 0.1264, 0.3176], ["O", "4c", 0.1222, 0.7259, 0.3339], ["O", "4c", 0.1873, 0.9259, 0.2804], ["F", "2b", 0, 0.5, 0.1551], ["F", "4c", 0.0622, 0.4102, 0.6093], ["F", "4c", 0.2273, 0.0779, 0.8436]], "relaxed_in": "r²SCAN", "starting_structure": "a measured one from the Crystallography Open Database"}, "ground_state": {"method": "r²SCAN", "program": "dft", "energy_above_hull_meV_per_atom": 3, "magnetic_order": "none"}, "notes_on_the_results": {"notes": ["Of the 7.85 that the ions add to the mean permittivity, 0.77 comes from the vibration at 64 cm⁻¹ (kinetic energy 63% Ba, 17% F and 11% Y). The lowest vibration that adds 0.1 or more is at 61 cm⁻¹ (88% Ba), and adds 0.32. The polar vibrations' mean frequency, weighted by what each adds and taken over inverse squares, is 117 cm⁻¹.", "The lowest optical vibration's kinetic energy is 88% Ba, and the highest one's 60% O and 40% Si."]}, "run_times": {"this_property": ["r²SCAN DFPT Γ-point phonons, permittivity and Born charges with their ground state (40 atoms, 24 k-points, further k-points of its own for the field's response): 5.1 min on 16 vCPUs (AMD EPYC)."]}}